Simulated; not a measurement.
{"material": "amorphous Si₆₅Al₃₅ oxide", "family": "silicate glasses and oxynitrides", "design": {"base": "Al", "second": "Si", "second_percent": 65, "third": null, "third_percent": 0, "fourth": null, "fourth_percent": 0, "nitrogen": 0}, "nominal_atomic_percent": {"Al": 12.39, "O": 64.6, "Si": 23.01}, "method": "One cell of this glass, which learned potentials quenched from the melt and DFT then relaxed. One cell's values scatter about the glass's. Springs kept the hot anions from pairing. So fast a quench leaves more disorder than a real glass has, and the composition may really crystallise or unmix. VASP then calculated the cells in r²SCAN+rVV10 at one k-point, without spin. A cell counts as relaxed if no force is over 0.15 eV/Å. A learned potential proposes how the ions follow a strain or a field, and directions in which it slides are pinned. That can leave one cell's modulus a fifth too high. The moduli are Voigt's averages, an upper bound. Neighbours are counted within 1.32 times the cation's usual distance to its three nearest anions, and their means are over the cations. The mean bond length averages each kind of bond's median. The formation energy is from the elements' crystals and molecules, whose runs had their own cutoff and k-meshes, with no correction. The electrons' responses are plain r²SCAN's. The spectrum is of independent electrons on a finer mesh, with the empty bands raised by HSE06's shift. Tauc's line is fitted where α is 30,000 to 200,000 per cm, and no gap is given where it ends well below the cells' lowest transitions. The index is at 633 nm, from ε∞ in a finite field, with that spectrum's dispersion.", "check_against_measurements": {"summary": "Against measurements on dense films and bulk glasses of oxides and oxynitrides, this method's mean error, and its root-mean-square error in a change, were: density 1% low and 5% (45 cases); Young's modulus 18% low and 21% (29 cases); index 1% high and 3% (34 cases); dielectric constant κ 3% low and 37% (76 cases); Tauc gap 13% low and 23% (31 cases, and 1 with no value). Over amorphous materials of all sorts, they were 1% high and 2% for 50 bond lengths, and 1% high and 13% for 53 coordination numbers. No formation energy or thermal conductivity was compared.", "properties": {"density": {"bar": "met", "least_change_taken_as_resolved": "12%"}, "Young's modulus": {"bar": "missed, with an error in a change of 21% (23% among films), against a bar of 11% and 64% for predicting no change", "least_change_taken_as_resolved": "26%"}, "refractive index": {"bar": "missed, with an error in a change of 4.1% among films, against a bar of 3.5% and 19% for predicting no change", "least_change_taken_as_resolved": "7%"}, "dielectric constant κ": {"bar": "missed, with an error in a change of 37% (45% among films), against a bar of 15% and 90% for predicting no change", "least_change_taken_as_resolved": "57%"}, "Tauc gap": {"bar": "missed, with an error in a change of 23%, against a bar of 9% and 39% for predicting no change", "least_change_taken_as_resolved": "26%"}, "mean bond length": {"bar": "missed, with an error in a change of 2.7% among films, against a bar of 2% and 22% for predicting no change", "least_change_taken_as_resolved": "4%"}, "mean coordination number": {"bar": "missed, with an error in a change of 13% (15% among films), against a bar of 10% and 69% for predicting no change", "least_change_taken_as_resolved": "17%"}}}, "atoms_in_the_cell": {"Al": 12, "O": 62, "Si": 22}, "density_g_per_cm3": 2.429, "youngs_modulus_gpa": 84.856, "mean_coordination": 4.176, "mean_bond_length_angstrom": 1.69, "formation_energy_ev_per_atom": -2.981, "static_dielectric_constant": 4.755, "refractive_index": 1.519, "tauc_gap_ev": 6.428, "bulk_modulus_gpa": 50.029, "shear_modulus_gpa": 34.854, "electronic_dielectric_constant": 2.279, "hse06_gap_between_levels_at_gamma_ev": 5.63, "failures": [], "structure_from_the_learned_potential": {"cubic_cell_side_angstrom": 11.013, "positions_angstrom": {"Al": [[3.326, 1.807, 6.52], [5.327, 6.568, 6.213], [5.229, 3.846, 7.338], [0.545, 3.474, 6.917], [7.571, 7.031, 3.848], [2.232, 3.553, 2.061], [0.738, 9.297, 1.723], [10.661, 4.226, 1.459], [5.445, 8.969, 5.288], [0.608, 0.81, 7.467], [4.671, 9.885, 7.806], [2.064, 10.737, 9.861]], "O": [[0.747, 4.108, 5.335], [5.817, 8.907, 9.557], [0.834, 10.756, 6.146], [8.244, 7.886, 2.446], [2.102, 1.899, 1.906], [1.067, 3.846, 0.407], [5.391, 3.639, 3.638], [1.49, 8.046, 2.62], [9.916, 5.642, 0.844], [10.379, 7.219, 6.996], [4.891, 9.202, 3.678], [10.4, 2.047, 6.868], [6.781, 3.469, 8.066], [2.858, 4.158, 3.717], [6.459, 5.115, 6.294], [4.484, 8.84, 0.912], [4.284, 2.468, 8.04], [10.039, 2.737, 1.95], [3.413, 10.818, 6.904], [7.998, 3.739, 3.182], [8.761, 9.168, 6.018], [6.593, 5.905, 3.002], [0.099, 4.763, 7.974], [4.294, 5.818, 5.005], [5.096, 2.366, 10.597], [6.158, 3.985, 1.265], [1.369, 6.402, 0.135], [8.959, 6.747, 4.851], [6.447, 7.568, 5.131], [0.974, 10.653, 2.836], [10.465, 8.236, 0.803], [5.244, 4.918, 10.041], [6.302, 10.401, 1.948], [6.228, 10.149, 6.387], [3.98, 7.121, 9.968], [9.25, 1.723, 4.322], [2.462, 9.129, 4.918], [1.654, 6.497, 4.637], [0.843, 4.662, 2.72], [4.209, 3.326, 5.882], [3.012, 1.147, 9.938], [4.663, 8.262, 6.792], [10.328, 6.781, 9.514], [3.424, 4.346, 0.829], [7.333, 0.001, 10.696], [8.25, 0.723, 6.54], [8.605, 5.485, 7.898], [8.045, 8.511, 10.783], [4.537, 5.575, 7.681], [7.947, 9.832, 8.396], [1.762, 2.237, 7.277], [5.293, 0.246, 8.793], [8.964, 10.215, 1.539], [7.795, 1.472, 2.016], [8.505, 3.465, 6.09], [10.94, 8.458, 4.734], [1.675, 10.358, 0.572], [3.688, 10.948, 2.169], [3.359, 9.506, 9.417], [2.864, 1.011, 4.944], [2.703, 4.951, 9.394], [0.657, 10.989, 8.944]], "Si": [[7.816, 10.207, 6.816], [1.412, 8.073, 4.229], [9.736, 7.887, 5.655], [2.141, 0.329, 1.96], [10.765, 6.722, 0.031], [6.571, 4.36, 2.784], [7.588, 0.077, 1.291], [4.13, 5.735, 9.215], [2.075, 4.959, 10.856], [2.318, 10.623, 5.581], [5.024, 3.836, 0.185], [7.684, 4.409, 7.123], [1.422, 4.98, 4.227], [9.059, 1.96, 5.918], [10.132, 6.033, 8.062], [4.387, 8.634, 10.334], [4.285, 4.305, 4.575], [8.812, 2.376, 2.897], [4.457, 1.488, 9.362], [4.824, 9.815, 2.218], [7.284, 9.629, 9.838], [8.808, 8.63, 1.2]]}}, "structure_relaxed_by_dft": {"cubic_cell_side_angstrom": 10.974, "positions_angstrom": {"Al": [[3.323, 1.798, 6.493], [5.299, 6.538, 6.188], [5.222, 3.829, 7.304], [0.549, 3.459, 6.913], [7.547, 7.016, 3.849], [2.209, 3.547, 2.041], [0.743, 9.262, 1.728], [10.6, 4.204, 1.451], [5.417, 8.936, 5.282], [0.602, 0.801, 7.451], [4.632, 9.837, 7.794], [2.043, 10.687, 9.833]], "O": [[0.741, 4.069, 5.323], [5.795, 8.86, 9.526], [0.82, 10.715, 6.123], [8.228, 7.885, 2.47], [2.101, 1.896, 1.886], [1.053, 3.838, 0.404], [5.38, 3.624, 3.603], [1.527, 8.008, 2.597], [9.861, 5.625, 0.841], [10.377, 7.224, 6.967], [4.871, 9.152, 3.674], [10.366, 2.036, 6.863], [6.772, 3.456, 8.043], [2.838, 4.135, 3.694], [6.434, 5.092, 6.266], [4.459, 8.786, 0.918], [4.285, 2.45, 8.007], [10.011, 2.696, 1.928], [3.398, 10.786, 6.88], [7.995, 3.751, 3.169], [8.731, 9.141, 5.974], [6.563, 5.907, 2.992], [0.101, 4.757, 7.957], [4.275, 5.8, 4.967], [5.078, 2.344, 10.577], [6.161, 4.002, 1.238], [1.364, 6.39, 0.14], [8.937, 6.702, 4.842], [6.429, 7.54, 5.138], [0.972, 10.613, 2.847], [10.431, 8.212, 0.821], [5.214, 4.882, 9.968], [6.288, 10.337, 1.933], [6.2, 10.118, 6.364], [3.946, 7.082, 9.934], [9.223, 1.714, 4.309], [2.463, 9.086, 4.911], [1.641, 6.466, 4.636], [0.816, 4.647, 2.712], [4.202, 3.308, 5.852], [2.996, 1.132, 9.892], [4.638, 8.228, 6.785], [10.292, 6.791, 9.482], [3.413, 4.345, 0.817], [7.306, 0.015, 10.65], [8.211, 0.73, 6.52], [8.574, 5.506, 7.865], [8.021, 8.486, 10.755], [4.502, 5.55, 7.627], [7.927, 9.78, 8.36], [1.763, 2.22, 7.265], [5.283, 0.226, 8.772], [8.943, 10.204, 1.537], [7.732, 1.482, 2.026], [8.494, 3.469, 6.068], [10.898, 8.433, 4.674], [1.673, 10.314, 0.578], [3.688, 10.914, 2.165], [3.342, 9.465, 9.381], [2.852, 1.01, 4.914], [2.67, 4.918, 9.337], [0.631, 10.935, 8.924]], "Si": [[7.787, 10.17, 6.787], [1.419, 8.036, 4.206], [9.714, 7.864, 5.623], [2.137, 0.329, 1.964], [10.72, 6.707, 0.04], [6.562, 4.362, 2.762], [7.558, 0.089, 1.286], [4.094, 5.708, 9.159], [2.063, 4.947, 10.809], [2.305, 10.585, 5.556], [5.014, 3.826, 0.178], [7.669, 4.408, 7.102], [1.406, 4.951, 4.215], [9.034, 1.959, 5.903], [10.107, 6.041, 8.034], [4.366, 8.588, 10.304], [4.269, 4.285, 4.542], [8.783, 2.367, 2.886], [4.448, 1.474, 9.332], [4.808, 9.766, 2.215], [7.258, 9.597, 9.803], [8.782, 8.616, 1.211]]}}, "run_times": ["melt and quench on the learned potential PET-MAD-S 1.6, 3 runs (99 atoms): 3,892 to 4,091 s each on 4 vCPUs (AMD EPYC, Intel Xeon).", "r²SCAN+rVV10 relaxation in VASP, 6 runs (96 to 99 atoms): 202 to 366 s each on 16 vCPUs (AMD EPYC, Intel Xeon).", "r²SCAN response to a field in VASP, 4 runs (96 to 99 atoms): 764 to 1,531 s each on 16 vCPUs (AMD EPYC, Intel Xeon).", "r²SCAN+rVV10 force constants in VASP, 4 runs (96 to 99 atoms): 385 to 668 s each on 16 vCPUs (AMD EPYC, Intel Xeon).", "r²SCAN+rVV10 elastic constants in VASP, 6 runs (96 to 99 atoms): 527 to 1,109 s each on 16 vCPUs (AMD EPYC, Intel Xeon).", "HSE06 levels in VASP, 4 runs (96 to 99 atoms): 106 to 147 s each on 16 vCPUs (AMD EPYC, Intel Xeon).", "r²SCAN optical spectrum in VASP, 4 runs (96 to 99 atoms): 313 to 593 s each on 16 vCPUs (AMD EPYC, Intel Xeon).", "r²SCAN response to a field in VASP (again, by damped steps, as the Born charges had missed their sum rule) (99 atoms): 1,891 s on 16 vCPUs (AMD EPYC).", "melt and quench on the learned potential PET-MAD-S 1.6 (with VASP's single points, to correct its pressure), 3 runs (96 atoms): 5,797 to 6,787 s each on 4 vCPUs (AMD EPYC)."]}